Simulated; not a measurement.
{"formula": "EuPd2As2", "space_group": "I4/mmm", "property": "altermagnetism and spin splitting", "method": {"name": "r²SCAN", "program": "dft", "known_error": "Its classing of a given order agreed with a second analysis for all 137 antiferromagnets in our tests, so it is as sure as the calculated order and structure."}, "notes": ["These values belong to the calculated collinear order, which may well not be the real one, and another order would have others.", "In the calculated order, spins are opposed in half of the Eu–Eu pairs at 4.33 Å and in half at 6.00 Å. The real crystal's pattern can be another.", "The remaining notes are on the crystal's structure and ground state.", "r²SCAN puts Eu's filled 4f levels too high, which narrows the gap of a compound of divalent Eu or closes it, and its volume can be 5% too small.", "r²SCAN can choose the wrong magnetic order in a metal."], "values": {"is_altermagnet": false, "largest_spin_moment_within_a_sphere_μB": 6.8}, "structure": {"cell": {"a": 4.326, "c": 10.321}, "sites": [["Eu", "2a", 0, 0, 0], ["Pd", "4d", 0, 0.5, 0.25], ["As", "4e", 0, 0, 0.3793]], "relaxed_in": "r²SCAN", "starting_structure": "a calculated one from the Materials Project"}, "ground_state": {"method": "r²SCAN", "program": "dft", "energy_above_hull_meV_per_atom": 0, "magnetic_order": "antiferromagnetic"}, "notes_on_the_results": {"notes": ["It isn't an altermagnet, since a translation takes one spin's atoms to the other's, which makes the two spins' bands the same at every k-point. None of the orders that were searched is one."]}}